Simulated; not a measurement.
{"formula": "ScMgZr", "space_group": "P4/nmm", "property": "Bader charges", "method": {"name": "r²SCAN, with Bader's analysis of the density", "program": "our DFT code", "known_error": "In our tests on over 100 crystals, our DFT code's and VASP's mean charges of an element differed by 0.01 e in the median, and by about 0.3 e at most, in perchlorates, where our DFT code's match a calculation with all the electrons."}, "notes": ["A Bader charge is not an oxidation state: in a salt it's usually smaller, and in an alloy it also counts how the atoms share the space.", "Our own script averages the atoms' charges, and gives any maximum of the density on a bond between two like atoms of a non-metal or metalloid to those atoms.", "Electrons between the atoms, as in an electride, count as an atom's unless the density has a maximum there."], "caution": "The crystal's structure or ground state is in some doubt; see the notes after the results.", "values": {"mean_charges_e": {"Sc": 0.88, "Mg": 0.5, "Zr": -1.38}, "mean_basin_volumes_Å3": {"Sc": 17.2, "Mg": 16.4, "Zr": 36.6}}, "structure": {"origin_choice": 2, "cell": {"a": 3.229, "c": 13.478}, "sites": [["Sc", "2c", 0.25, 0.25, 0.0952], ["Mg", "2c", 0.25, 0.25, 0.4214], ["Zr", "2c", 0.25, 0.25, 0.7454]], "relaxed_in": "r²SCAN", "starting_structure": "a calculated one from the Alexandria database"}, "ground_state": {"method": "r²SCAN", "program": "our DFT code", "energy_above_hull_meV_per_atom": 40, "magnetic_order": "none"}, "notes_on_the_results": {"notes": ["The remaining notes are on the crystal's structure and ground state.", "Another structure of this formula, one from Alexandria in space group I4mm, lies 32 meV per atom below the crystal."]}, "run_times": {"this_property": ["Our DFT code, r²SCAN single point with Bader charges (6 atoms, 676 k-points): 39 s on 4 vCPUs (Intel Xeon)."]}}